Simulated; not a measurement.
{"formula": "Zr2CoPd", "space_group": "C2/m", "property": "magnetocrystalline anisotropy and orbital moments", "method": {"name": "r²SCAN with spin–orbit coupling, in the projected form, by second variation, summed by tetrahedra", "program": "dft", "known_error": "On 20 ferromagnetic metals in our tests, given their measured structures and orders, it had the measured easy direction for 16 and the anisotropy constant within a factor of two for 10, but another order can reverse its sign. r²SCAN has no unique form for spins that can tilt. On 60 random magnets with small cells, in the DFT code but with smearing, older PAW data and coarser k-meshes, the spin–orbit part in its multicollinear form, which we trust less, differed from the projected form's by a median of 21%, and had the other sign for 6. In the projected form, second variation came within 10% of self-consistent runs for 56 of the 58 of those that had both."}, "notes": ["In the calculated order, spins are opposed in all of the Co–Co pairs at 2.75 Å and in none at 3.22 Å. The real crystal's pattern can be another.", "The anisotropy is for 0 K, and includes the dipolar energy. We haven't tested the orbital moments against measurements.", "An element's sites are numbered as they come in the structure.", "The remaining notes are on the crystal's structure and ground state.", "r²SCAN puts the magnetic metals Cr, Fe and Co too low in energy beside many of their compounds, so one that has been made can seem unstable, most of all where that element is among its competing phases.", "r²SCAN can give a metal moments that are too large, or that the real one lacks, and can choose the wrong order."], "caution": "Some of these results are doubtful; see the notes after them.", "structure": {"cell": {"a": 13.149, "b": 3.216, "c": 8.653, "beta": 129.73}, "sites": [["Zr", "4i", 0.1337, 0, 0.2418], ["Zr", "4i", 0.1466, 0, 0.787], ["Co", "4i", 0.4122, 0, 0.0361], ["Pd", "4i", 0.4105, 0, 0.5395]], "relaxed_in": "r²SCAN", "starting_structure": "a guess, made by putting other elements into another crystal's structure, and relaxing or resizing it with learned potentials"}, "values": {"anisotropy_constant_MJ_per_m3": 0.019, "anisotropy_energy_meV_per_magnetic_atom": 0.0083, "easy_axis": "b", "hard_axis": "[−0.03 0 1]", "direction_is_clear_of_the_k_point_error": false, "orbital_moments_μB": {"spins along b": {"Zr1": -0.002, "Zr2": 0.001, "Co": 0.031}, "spins along [101]": {"Zr1": -0.005, "Zr2": -0.004, "Co": 0.041}}}, "ground_state": {"method": "r²SCAN", "program": "dft", "energy_above_hull_meV_per_atom": 4, "magnetic_order": "antiferromagnetic"}, "notes_on_the_results": {"notes": ["Spin–orbit coupling is added to the collinear state by second variation. In r²SCAN the spin moments within atomic spheres are Zr1 ±0.06, Co ±0.93 μB.", "The easiest direction comes out as b. Spins along [101] cost 0.0083 meV per magnetic atom more, and along [−0.03 0 1], the hardest, 0.0774. The barrier between the first two is K = 0.0190 MJ/m³, to within about 0.0204 from the k-points and how they are summed. K is too near its error, so which direction is easier isn't settled.", "In meV per magnetic atom, the energy along [101] less that along b is made of +0.0033 from spin–orbit coupling in second variation with smearing, +0.0023 from removing the smearing and +0.0027 from the dipolar fields between the atoms (without a sample's shape). Half the change in each element's spin–orbit energy is Zr −0.0047, Co −0.0037, Pd +0.0107. That splits what two elements cause together equally between them, and would add up to the first part if second order were exact. The shares leave out what removing the smearing adds, so they are at best a rough guide to which element causes the anisotropy.", "Orbital moments are means over a site's atoms, projected on orthogonalised (Löwdin) atomic orbitals, in second variation, and positive where parallel to the atom's spin.", "The elements' parts nearly cancel, so second variation may be far off a self-consistent result.", "The dipolar part is summed over the spin density of the run without spin–orbit coupling. It leaves out each atom's field on itself, taking an atom to be all the points that lie nearest to it. With touching spheres as the atoms, it would be +0.0024 meV per magnetic atom, in place of +0.0027.", "In its projected form, r²SCAN sees the spin density only along the direction that is being tested, so a tilt of the spins away from that direction has no exchange field.", "The finest k-mesh has 8,100 points. The directions' energies are summed on it by tetrahedra, which have no smearing but converge more slowly with the k-mesh. The density, the spin and orbital moments and the elements' shares have a Gaussian smearing of 0.1 eV. The PAW data and the cutoff, of 561 eV, are the defaults of the DFT code."]}, "run_times": {"this_property": ["r²SCAN single point (8 atoms, 300 k-points, spin-polarised): 34 s on 8 vCPUs (Intel Xeon).", "NumPy and SciPy, dipolar sum over the spin density: 2 s on 8 vCPUs (Intel Xeon).", "r²SCAN single point with force-theorem magnetic anisotropy, continued from the converged state, 2 runs (8 atoms, 300 k-points, spin-polarised): 6.4 min (2,400-point k-mesh for the non-self-consistent bands) and 15 min (8,100-point k-mesh for the non-self-consistent bands) on 8 vCPUs (Intel Xeon).", "Together these used 2.9 vCPU-hours."]}}